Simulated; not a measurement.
{"formula": "SnSe2", "space_group": "P-3m1", "property": "relaxed structure and ground state", "method": {"name": "r²SCAN", "program": "dft", "spin_orbit_shift_from": {"band gap": "r²SCAN+SOC", "formation energy": "r²SCAN+SOC"}, "in_general": "The crystal is relaxed with density functional theory in a plane-wave PAW code, using r²SCAN, a meta-GGA functional, with spin. DFT starts from a learned potential's guess (PET-MAD or PET-OMat) where that lies near the starting structure, and from the starting structure too where the guess goes far. A few collinear magnetic orders are tried wherever a moment survives, and the relaxation keeps the starting symmetry unless such an order lowers it. All this is at 0 K, for perfectly ordered crystals, without zero-point energy, spin–orbit coupling, a Hubbard U or long-range dispersion forces."}, "structure": {"cell": {"a": 3.84, "c": 6.528}, "sites": [["Sn", "1a", 0, 0, 0], ["Se", "2d", "1/3", "2/3", 0.2411]], "relaxed_in": "r²SCAN", "starting_structure": "a measured one from the Crystallography Open Database", "before_relaxation": {"space_group": "P-3m1", "cell": {"a": 3.811, "c": 6.136}, "sites": [["Sn", "1a", 0, 0, 0], ["Se", "2d", "1/3", "2/3", 0.249]]}}, "values": {"volume_Å3_per_atom": 27.79, "density_g_per_cm3": 5.51, "formation_energy_eV_per_atom": -0.426, "cohesive_energy_eV_per_atom": 3.2, "band_gap_eV": 0.99, "least_direct_gap_eV": 1.44, "formation_energy_with_spin_orbit_eV_per_atom": -0.422, "band_gap_with_spin_orbit_eV": 0.97, "magnetic_order": "none"}, "measured": ["Measured at an unlisted temperature: a = 3.811 Å and c = 6.136 Å (Liu and Chang, Journal of Alloys and Compounds, 1992; COD 1548807). The relaxed volume is 8.0% larger. In the measured cell, the relaxed fractional coordinates put every atom within 0.05 Å of its measured place."], "notes_on_the_results": {"notes": ["Relaxed SnSe₂: space group P-3m1, 3 atoms in the primitive cell, 27.79 Å³ per atom, 5.51 g/cm³", "Neighbours: Sn has 6 Se at 2.72 Å [SnSe₆ octahedron]. Se has 3 Sn at 2.72 Å. The shortest Sn–Sn distance is 3.84 Å.", "The strongest bonds, judged by their lengths, form layers, and the shortest contact between those is Se–Se at 4.04 Å.", "Formation energy: −0.426 eV per atom, from grey Sn (space group Fd-3m) and trigonal Se (space group P3_121).", "Magnetism: no moments survive from a start with parallel spins.", "Band gap (r²SCAN): 0.99 eV, indirect, from a point near k = (0.15, 0, 0.14) to a point near k = (0, 0.47, 0.36). The least direct gap is 1.44 eV, at a point near k = (0, 0.47, 0.31). Here k is in the reciprocal axes of the conventional cell.", "Band gap in r²SCAN, with spin–orbit coupling: 0.97 eV, against 0.99 eV without it. With it the least direct gap is 1.41 eV.", "In r²SCAN the coupling raises the formation energy by 0.004 eV per atom, to −0.422."]}, "run_times": {"this_calculation": ["r²SCAN single point, 2 runs (3 atoms): 3 s (75 k-points) and 4 s (144 k-points, spin-polarised) on 4 vCPUs (AMD EPYC).", "r²SCAN relaxation, 2 runs (3 atoms): 6 s (144 k-points, 7 steps) and 7 s (576 k-points, 5 steps) on 4 vCPUs (AMD EPYC).", "r²SCAN single point with band energies, 3 runs (3 atoms, 144 k-points): from 3 s (bands at 15 k-points) to 6 s (bands at 126 k-points) on 4 vCPUs (AMD EPYC), summing to 13 s.", "r²SCAN+SOC single point with band energies (3 atoms, 75 k-points, bands at 13 k-points): 5 s on 4 vCPUs (AMD EPYC).", "Together these used 2.5 vCPU-minutes."]}}